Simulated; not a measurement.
{"formula": "Ba2ScTaO6", "space_group": "Fm-3m", "property": "point defect", "of": {"defect": "F on O's site"}, "method": {"name": "r²SCAN supercell at one k-point, searched from several starting structures in PBEsol, relaxed in VASP, given its energies by single points in our DFT code, corrected for its size, and set against HSE06's band edges", "program": "VASP 6.6.1 for the supercells' structures, with our DFT code for their energies, our DFT code for the band edges and the permittivity, and pydefect 0.10.1 for the correction", "known_error": "Twenty donors' levels were 0.15 eV from measured ones on average, but the seven deeper than 0.1 eV were 0.4 off and the worst 1.4; formation energies were 0.5 eV off for Schottky and Frenkel pairs, nearly all in halides, and a like calculation of neutral oxygen vacancies was 0.8 eV off. All those tests but the oxygen vacancies' had VASP's energies for the supercells, and not our DFT code's. The cells weren't relaxed again in our DFT code, which would usually change the energies only slightly."}, "notes": ["Charges from +1 to −1 were calculated, in a supercell of 60 atoms whose images lie 10.1 Å apart. There, at one mean-value k-point, away from Γ, VASP relaxed eight defect structures with PBEsol, and then, with r²SCAN, the best at each charge that the defect held. A relaxation stops, often at its first step in the second functional, once it is predicted to gain under 4 meV more in the first or 8 meV in the second, and that gain is counted. One that runs out of steps may have up to 50 meV left. The size correction (after Kumagai and Oba) uses a static permittivity of 38.", "Only the nearest neighbours are listed, so longer bonds may be left out. In such a compound of Ta, HSE06's gap may be too wide as well as too narrow, and the levels' depths err with it. The edges' error also passes into the formation energies of charged states, and of those with a shallow or localised carrier.", "The remaining notes are on the crystal's structure and ground state.", "In a wide-gap oxide of Ti, V, Nb, Ta, Mo or W, the gap in r²SCAN is typically 0 to 15% below the measured edge of absorption, by our tests."], "caution": "Some of these results are doubtful; see the notes after them.", "structure": {"cell": {"a": 8.237}, "sites": [["Ba", "8c", 0.25, 0.25, 0.25], ["Sc", "4a", 0, 0, 0], ["Ta", "4b", 0.5, 0.5, 0.5], ["O", "24e", 0.2574, 0, 0]], "relaxed_in": "r²SCAN", "starting_structure": "a calculated one from the Materials Project"}, "values": {"host_band_gap_eV": 4.66, "stable_charges": [1, 0], "further_charges_may_be_stable": true, "transition_levels": [{"charges": "+1/0", "above_valence_band_eV": 4.65, "below_conduction_band_eV": 0.01, "kind": "shallow donor"}], "formation_energy_with_fermi_level_at_valence_band_top_eV": {"+1": -3.35, "0": 1.3}, "formation_energy_with_fermi_level_in_mid_gap_eV": -1.02, "growth_for_these_energies": {"favours_the_defect": "most", "chemical_potentials_from_elements_at_0_K_eV": {"F": -4.99, "O": -4.5}, "in_equilibrium_with": ["elemental Ta", "solid BaF₂ from the Materials Project", "solid Sc₂O₃ from the Materials Project", "solid BaTa₂O₆ (structure by analogy)"]}}, "ground_state": {"method": "r²SCAN", "program": "our DFT code", "energy_above_hull_meV_per_atom": 0, "magnetic_order": "none"}, "notes_on_the_results": {"notes": ["Aligned by the mean electrostatic potential, HSE06's valence-band top lies 0.72 eV below r²SCAN's, and its conduction-band bottom 0.35 eV above r²SCAN's, whose gap is 3.59 eV with the supercell's settings. These values leave out spin–orbit coupling, which narrows the ground state's gap by 0.07 eV. Unless it is said below, a deep level stays put while those edges move, so its depth changes by that edge's shift.", "The formation energies and levels are from single points in our DFT code with r²SCAN, at the same k-point, on the structures that VASP relaxed: the perfect cell's and the defect's at a charge of +1. The elements' energies are our DFT code's too, as the chemical potentials are. The structures, the spins, the orbitals that decide which states count and the band masses are VASP's. So are r²SCAN's own gap and band edges above.", "The level (+1/0) is shallow: no deeper state of its electron was found by a search that began in PBEsol, and a hydrogen-like model with a calculated band mass of 0.84 free-electron masses binds it by under 0.01 eV.", "At a charge of +1, it has 1 Sc at 2.18 Å, 1 Ta at 2.20 Å and 4 Ba at 2.94 Å, where O had 1 Ta at 2.00 Å, 1 Sc at 2.12 Å and 4 Ba at 2.91 Å.", "At a charge of −1 the extra electrons spread widely from each of the search's usual starting structures that settled in PBEsol, whose conduction band lies too low. So three distorted starting structures were relaxed again at a k-point where that band lies 0.13 eV higher. None gave a settled structure with those electrons localised in the gap. A DX centre isn't ruled out.", "F₂ and O₂ are taken as no richer than at 1000 K and 1 bar, and all else is at 0 K. With the Fermi level less than 3.35 eV above the valence-band top its energy is below zero, so it would form until it had pushed the Fermi level back."]}, "run_times": {"this_property": ["Our DFT code, HSE06 single point (10 atoms, 4×4×4 k-mesh): 11 s on 16 vCPUs (AMD EPYC).", "Our DFT code, r²SCAN single point with band energies (10 atoms, 5×5×5 k-mesh, bands at 4 k-points): 7 s on 4 vCPUs (AMD EPYC).", "Our DFT code, r²SCAN DFPT Γ-point phonons, permittivity and Born charges with their ground state (10 atoms, 4×4×4 k-mesh, further k-points of its own for the field's response): 33 s on 4 vCPUs (AMD EPYC).", "pydefect, finite-size charge corrections, 11 runs: 2 to 3 s each on 4 vCPUs (Intel Xeon), summing to 28 s.", "Our DFT code, r²SCAN single point, 2 runs (60 atoms, 1 k-point): 6 s and 63 s (charged cell) on 4 vCPUs (Intel Xeon).", "Its runs, timed or not, include those on the perfect crystal, and any on an element, but not those behind its hull of competing phases."]}}